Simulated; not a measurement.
{"formula": "Ba4Sn2F", "space_group": "I4/mmm", "property": "optical response and colour of a metal", "method": {"name": "r²SCAN", "program": "dft", "known_error": "In our tests on 21 metals, its reflectance near 633 nm missed the measured one by 4 percentage points in the median, but by 19 to 28 in copper, TiN and AuAl₂, and in an earlier test by 38 in VN."}, "notes": ["The spectrum is that of independent particles, without local fields or spin–orbit coupling. The free electrons' damping isn't calculated, but taken as 0.1 eV. The transitions between bands are smeared by 0.1 eV, and their lifetimes, which would smooth peaks and dips, are left out.", "A reflectance is a flat surface's at normal incidence, and the colour is that of its mirror reflection in daylight. They and ε are means over polarisations. The film is free-standing and has that mean ε, and the sunlight is AM1.5G. The sphere is far smaller than the wavelength, and a value for a range is a mean over photon energy. The dip is the lowest clear local minimum from 390 to 750 nm, and its place is only rough.", "The lowest plasmon is taken as the first energy at which ε₁ rises through zero with an ε₂ under 2, or under 5 if that zero is sharp. The strongest peak of energy loss can lie far higher."], "structure": {"cell": {"a": 5.35, "c": 18.894}, "sites": [["Ba", "4c", 0, 0.5, 0], ["Ba", "4e", 0, 0, 0.1824], ["Sn", "4e", 0, 0, 0.3694], ["F", "2a", 0, 0, 0]], "relaxed_in": "r²SCAN", "starting_structure": "a calculated one from the Alexandria database"}, "values": {"unscreened_plasma_energy_of_free_electrons_eV": 2.09, "least_unscreened_plasma_energy_over_polarisations_eV": 1.61, "polarisation_of_plasmon_and_onset": "across c", "lowest_plasmon_eV": 0.99, "interband_onset_eV": null, "width_of_clear_window_above_plasmon_eV": 0.0, "reflectance_percent": {"450 nm": 32, "550 nm": 34, "633 nm": 39, "650 nm": 39}, "permittivity_at_633_nm": {"ε1": 2.0, "ε2": 10}, "dip_in_reflectance": {"wavelength_nm": 420, "reflectance_percent": 30}, "interband_ε2": {"0.5 eV": 11, "0.75 eV": 9.2, "1 eV": 3.2, "1.25 eV": 3.5, "1.5 eV": 10, "2 eV": 9.4, "3 eV": 7.2, "5 eV": 4.0}, "colour_CIELAB": {"L*": 65, "a*": 2, "b*": 5, "C*": 5}, "sunlight_absorbed_by_an_opaque_piece_percent": 63, "daylight_through_a_10_nm_film_percent": 46, "width_of_hyperbolic_range_eV": 0.0, "absorption_of_a_small_sphere_in_water_um2_per_um3": {"400 to 700 nm": 20, "700 to 1350 nm": 6.3}, "mean_interband_ε2_from_800_to_2500_nm": 6.6}, "ground_state": {"method": "r²SCAN", "program": "dft", "energy_above_hull_meV_per_atom": 83, "magnetic_order": "none"}, "notes_on_the_results": {"notes": ["The free electrons' plasma energy is 2.09 eV (2.3 across c and 1.6 along c). The plasmon is given for light polarised across c, where the crystal conducts best. With the transitions between bands, the lowest plasmon lies at 0.99 eV, where that polarisation's ε₁ rises through zero and ε₂, with the free electrons' part, is 2.2. With such a loss a zero counts only if its width is under a fifth of its energy, and this one's width is 0.11 eV, which depends on the assumed damping. By axis, the lowest plasmons are: 0.99 eV across c and none under 8 eV (a zero at 0.37 eV is too damped) along c.", "Up to 8 eV, the mean ε₂ of the transitions between bands has a local peak of 16 at 1.7 eV. For light polarised across c, the ε₂ of the transitions between bands is already over 1 at 0.3 eV, the lowest energy that is looked at, so no onset is given. It is over 1 at the plasmon, so no clear window, in which it would stay under 1, opens there.", "At 633 nm, by axis, ε is 3.5 + 8.6i across c and −0.93 + 13i along c. Depending on the polarisation, it reflects 34% across c and 48% along c, a contrast of 14 points.", "Between 0.5 and 5 eV, a small sphere of it in water absorbs with its most prominent peak at 0.93 eV, where its cross-section for each volume is 21 μm² per μm³ and ε is −2.6 + 3.2i for the polarisation that absorbs most. By 5 eV that cross-section has risen further, to 115. The sphere's plasmon needs ε₁ near −3.5 and a small ε₂.", "From 3.15 eV to 3.87 eV, ε₁ is negative for one polarisation and positive for another, and that is the widest of several such stretches. But to count as hyperbolic it has to be larger in size than ε₂ in both, and no such range is 0.05 eV wide. Within that stretch it comes nearest at 3.36 eV, where ε is 4.3 + 8.5i across c and −2.2 + 7.6i along c."]}, "run_times": {"this_property": ["r²SCAN single point with independent-particle optics (7 atoms, 243 k-points, 130 bands, k·p interpolation between the k-points): 67 s on 4 vCPUs (AMD EPYC)."]}}